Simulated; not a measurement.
{"formula": "HoMn4Al8", "space_group": "I4/mmm", "property": "dilute substitutional solute", "of": {"solute": "Si"}, "method": {"name": "r²SCAN supercell, relaxed in a fixed cell and corrected for its strain", "program": "our DFT code", "known_error": "In pure non-magnetic metals, plain r²SCAN missed 22 measured heats of solution by 0.13 eV on average and up to 0.5, 32 changes of volume by 0.6 Å³ and up to 3.8, with transition metals' the worst, and 18 bindings with a vacancy by 0.07 eV and up to 0.2, and all three heats at saturation were 0.3 to 0.7 eV too high; no compound was checked; no magnet was checked in this functional."}, "notes": ["One atom of Si took the place of one of Al or Mn or Ho in an antiferromagnetic supercell of 52 atoms that repeats every 10.2 Å, and the atoms were relaxed in the fixed cell. Each of four unlike sites was calculated.", "An element's sites are numbered in the order in which the structure lists them.", "The remaining notes are on the crystal's structure and ground state.", "Ho is calculated as trivalent, with its 4f electrons held in the core, so their moment and levels are left out. Its PAW file is pslibrary's, regenerated with an added f projector that was set by agreement with VASP.", "A non-collinear magnetic order, of which none was calculated, may be lower.", "r²SCAN can give a metal moments that are too large, or that the real one lacks, and can choose the wrong order."], "caution": "The crystal's structure or ground state is in some doubt; see the notes after the results.", "values": {"replaces": "Al", "site": ["Al", "8j", 0.2793, 0.5, 0], "heat_of_solution_from_its_element_eV": -0.17, "chemical_potential_of_the_replaced_atom_for_that_heat_from_its_element_eV": -0.23, "heat_of_solution_at_saturation_eV": 0.21, "change_of_volume_Å3_per_solute_atom": -4.6}, "structure": {"cell": {"a": 8.874, "c": 5.08}, "sites": [["Ho", "2a", 0, 0, 0], ["Mn", "8f", 0.25, 0.25, 0.25], ["Al", "8i", 0.3417, 0, 0], ["Al", "8j", 0.2793, 0.5, 0]], "relaxed_in": "r²SCAN", "starting_structure": "a calculated one from the Materials Project"}, "ground_state": {"method": "r²SCAN", "program": "our DFT code", "energy_above_hull_meV_per_atom": 0, "magnetic_order_without_4f_moments": "antiferromagnetic"}, "notes_on_the_results": {"notes": ["Its heat of solution on Al2 is −0.17 eV, counted from Si (space group Fd-3m), so dissolving it gives off heat. That is for the growth of the host that favours the solute most, with a chemical potential, counted from the element at 0 K, of −0.23 eV for Al, in equilibrium with solid HoAl₂ from the Materials Project and solid MnAl from the Materials Project. The heat would be 0.02 eV on Al1, 0.15 eV on Mn and 2.26 eV on Ho, in the growth that favours each. So those differences needn't be site preferences. The Si prefers the site of Al2 to that of Mn by 0.50 eV where the host is grown poorest in Al, and the site of Al2 to that of Mn by 0.21 eV where it is poorest in Mn or Ho. At saturation the heat on Al2 is 0.21 eV, with chemical potentials, counted from the elements at 0 K, of −0.30 eV for Si and −0.15 eV for Al, in equilibrium with solid MnAlSi from our own calculations, solid HoMn₂Si₂ from the Materials Project and solid Ho₂AlSi₂ from the Materials Project. That heat depends on how stable solid MnAlSi really is, for which only a predicted structure was used. The higher the heat at saturation, the less dissolves.", "With the Si on Al2, relaxing moves the nearest atoms: 4 Mn by 0.05 Å inwards; 6 Al by 0.01 Å outwards. The Si ends 0.02 Å off the site, and as nearest neighbours has 4 Mn at 2.51 Å and 6 Al at 2.77 to 2.84 Å. By the cell's stress and the host's bulk modulus, each atom of Si would shrink the crystal by 4.6 Å³, or 30% of a mean atom's volume. The Si has next to no moment.", "On Al1 the Si would change the volume by −3.5 Å³, and has 4 Mn at 2.61 Å, 5 Al at 2.72 to 2.90 Å and 1 Ho at 2.94 Å. On Mn it would change the volume by +0.5 Å³, and has 2 Mn at 2.41 Å and 8 Al at 2.63 to 2.76 Å. On Ho it would change the volume by −0.9 Å³, ends 0.92 Å off the site, and has 3 Al at 2.42 to 2.78 Å and 4 Mn at 2.80 Å.", "No site between the atoms was calculated. Each cell was relaxed again after the Si had been pushed 0.3 Å off its place, so that no symmetry could hold it. That lowered the cell's energy by 0.26 eV for the lone Si on Ho, and the results above are for that form. A lower form may still have been missed. Zero-point motion and the entropy of vibrations are left out. The 4f electrons of Ho are held in the core, so their moments are left out, and their number can't change.", "The remaining notes are on the crystal's structure and ground state.", "Against the structure on which the magnetic orders were first compared, the lowest one's relaxation strains the crystal by up to 2.3% and shifts atoms by up to 0.04 Å."]}, "run_times": {"this_property": ["Choice of a supercell: 3 s on 16 vCPUs (AMD EPYC).", "Our DFT code, r²SCAN single point, 8 runs (spin-polarised): from 39 s (26 atoms, 384 k-points) to 8.2 min (52 atoms, 192 k-points) on 16 vCPUs (Intel Xeon), summing to 31 min.", "Our DFT code, r²SCAN relaxation in a fixed cell, 13 runs (52 atoms, 3×3×3 k-mesh, spin-polarised): from 44 s (4 steps) to 4.1 min (9 steps) on 16 vCPUs, summing to 24 min.", "Together these used 15 vCPU-hours.", "Its runs, timed or not, include those on the perfect crystal, but not any shared ones behind its elements' energies and its competing phases."]}}